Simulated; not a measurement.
{"material": "amorphous Hf₅₁Ti₃₉Zr₁₀ oxide", "nominal_atomic_percent": {"Hf": 17.0, "O": 66.67, "Ti": 13.0, "Zr": 3.33}, "how_its_cells_were_made": "The learned potential PET-MAD-S 1.6 cooled 6 melts of about 100 atoms (starting temperature 4000 to 4300 K) at 88 to 280 K/ps, with its pressure corrected to DFT's, to 45% of their starting temperature, and then to 300 K in a few ps. VASP, in r²SCAN+rVV10 without spin, then relaxed each glass's atoms and volume at 0 K. Springs kept the hot anions from pairing. So fast a quench leaves more disorder than a real glass has, and the composition may really crystallise or unmix.", "cell": "Number 2 of 6. One cell's values scatter about the glass's.", "atoms_in_the_cell": {"Hf": 17, "O": 68, "Ti": 13, "Zr": 4}, "structure": {"method": "A learned potential's quench, last relaxed in r²SCAN+rVV10 by our DFT code.", "cubic_cell_side_angstrom": 10.612, "positions_angstrom": {"Hf": [[6.81, 9.93, 1.13], [10.23, 5.9, 4.62], [4.65, 3.47, 4.28], [2.15, 2.34, 9.96], [5.35, 4.31, 8.19], [6.62, 9.25, 4.34], [10.38, 3.73, 7.37], [7.16, 2.83, 1.14], [4.53, 4.52, 1.1], [7.87, 6.47, 1.97], [6.54, 1.66, 6.41], [6.44, 9.33, 7.72], [1.73, 9.26, 5.82], [5.56, 7.29, 10.41], [10.2, 7.73, 9.7], [9.87, 0.8, 6.23], [3.44, 6.68, 4.06]], "O": [[8.28, 4.52, 1.23], [2.26, 0.88, 8.28], [1.06, 2.03, 2.99], [2.62, 9.06, 10.27], [9.56, 7.3, 3.08], [3.75, 5.34, 7.66], [7.02, 7.38, 3.64], [9.45, 6.39, 0.35], [1.43, 6.64, 9.51], [1.5, 3.47, 8.37], [9.51, 4.05, 5.47], [0.13, 7.97, 5.14], [8.69, 6.57, 6.03], [8.08, 9.71, 2.77], [5.96, 6.0, 1.43], [3.11, 7.56, 2.18], [10.52, 10.19, 2.1], [6.56, 3.06, 4.84], [0.93, 0.9, 0.15], [1.37, 5.48, 1.33], [0.29, 10.52, 4.59], [2.71, 10.52, 1.96], [5.03, 0.3, 8.17], [5.98, 10.43, 5.88], [9.87, 9.72, 9.72], [8.03, 0.12, 7.42], [2.63, 3.55, 4.91], [5.76, 3.6, 10.34], [8.22, 7.95, 8.21], [2.63, 9.46, 4.02], [2.67, 7.36, 5.76], [2.61, 0.6, 5.71], [8.62, 9.38, 5.18], [10.29, 4.43, 2.93], [0.63, 2.26, 6.19], [7.39, 7.98, 0.63], [6.53, 2.49, 8.22], [9.64, 1.86, 8.14], [5.06, 5.58, 4.81], [3.67, 4.87, 2.93], [6.42, 5.92, 9.07], [0.19, 3.23, 0.42], [8.61, 1.44, 0.25], [0.05, 7.42, 7.74], [3.92, 2.88, 8.82], [2.88, 3.32, 0.98], [6.44, 7.87, 6.15], [7.9, 5.17, 3.88], [7.15, 10.16, 9.64], [5.64, 10.3, 2.89], [5.04, 8.94, 0.93], [5.74, 3.41, 2.4], [3.86, 6.14, 10.57], [3.79, 1.75, 3.56], [3.69, 0.87, 10.27], [0.02, 9.76, 7.03], [2.55, 8.84, 7.66], [4.69, 2.76, 6.31], [1.52, 5.83, 3.95], [0.69, 8.13, 0.83], [8.5, 2.27, 2.7], [4.75, 8.26, 4.01], [5.04, 8.44, 8.82], [9.11, 4.96, 8.45], [6.74, 5.01, 6.76], [0.78, 5.34, 6.51], [6.07, 1.19, 0.64], [8.34, 1.7, 5.37]], "Ti": [[8.79, 0.46, 9.21], [1.43, 9.89, 0.84], [5.21, 1.59, 9.58], [9.75, 9.15, 3.62], [10.19, 4.79, 1.06], [2.32, 0.77, 3.79], [8.31, 3.34, 4.26], [2.16, 6.94, 0.61], [6.75, 6.27, 5.14], [3.34, 10.01, 8.82], [4.06, 9.26, 2.59], [7.87, 6.04, 7.84], [9.48, 8.28, 6.66]], "Zr": [[1.79, 3.98, 3.0], [2.65, 2.35, 6.8], [10.17, 1.53, 1.66], [2.12, 6.46, 7.53]]}}, "density": {"method": "The volume that VASP's r²SCAN+rVV10 gave after the learned potential's quench.", "known_error": "It was 4% from the measured density (root mean square) in 45 oxide glasses and dense films.", "g_per_cm3": 7.1}, "thermal_conductivity": {"method": "Calculated by the harmonic theory of Allen and Feldman, in r²SCAN+rVV10 without spin, by our plane-wave PAW DFT code. That relaxed the cell's atoms again at its volume, to 0.003 eV/Å, and found its force constants by perturbation theory, at 500 eV and Γ. They were interpolated to 4×4×4 wavevectors, with the long-ranged forces of the Born charges. A mode's diffusivity sums its couplings to the others by the heat flux, and we gave that sum's delta function a Gaussian's standard deviation of 1.2 meV, which is four spacings of the lower half of the modes. The modes have Bose–Einstein statistics, and the structure is frozen at every temperature. Anharmonicity, the long free paths of sound waves, any electrons' heat and a film's interfaces are left out.", "known_error": "It usually reads low, and it failed its check on films. For about 55 bulk oxide glasses at room temperature, it gave a median 0.8 of the measured value, and 0.65 to 1.1 for eight in ten. About a quarter of those were measured as diffusivities, which we multiplied by our own heat capacities. For 19 oxide and nitride films the median was 0.8 too, but that range was 0.5 to 1.6, and it predicted the changes between one laboratory's films no better than assuming none. In–Zn and In–Ga–Zn oxides read 0.45 to 0.75, and no oxide of Hf or Zr could be checked. Other temperatures are nearly unchecked, and the cold values can be much lower still, as Si₃N₄'s was at 100 K.", "at_300_k_w_per_m_k": 0.914, "along_x_y_and_z_at_300_k_w_per_m_k": [0.922, 0.934, 0.887], "by_temperature_w_per_m_k": {"100 K": 0.4, "150 K": 0.584, "200 K": 0.729, "250 K": 0.836, "300 K": 0.914, "400 K": 1.01, "500 K": 1.07, "600 K": 1.1}}, "dielectric_response": {"method": "Perturbation theory in r²SCAN+rVV10 by our DFT code, on a shifted 2×2×2 mesh, with the ions' part from the harmonic modes at Γ. One soft mode can dominate that part in a cell.", "known_error": "These weren't themselves checked against measurements. In 356 oxide cells both constants were a median 2% above those of a method in VASP, whose static constant erred by about 25% against measured oxides. That one was 1.6 to 1.8 times too high for five of nine films with much La or Zr, and only 0.4 to 0.6 of the four highest measured constants, those of Nb₂O₅, SrTa₂O₆, LaLuO₃ and a bismuth borate.", "electronic_dielectric_constant": 4.96, "static_dielectric_constant": 24.5, "mean_born_charges_e": {"Hf": 5.23, "O": -2.59, "Ti": 4.99, "Zr": 5.52}}, "notes_on_the_results": {"remarks": ["1 of the 6 melts showed Bragg peaks at first, and ended amorphous only when cooled again, faster."]}, "run_times": ["r²SCAN+rVV10 relaxation, perturbation theory with a field and Allen–Feldman sums in our DFT code (102 atoms): 708 s on 16 vCPUs (AMD EPYC)."]}